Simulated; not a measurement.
{"formula": "Ba5RhP", "space_group": "P2_1/m", "property": "relaxed structure and formation energy", "method": {"name": "r²SCAN+rVV10", "program": "dft", "known_error": "On layered crystals in our tests, it missed measured formation enthalpies by 0.08 eV per atom and volumes by 1.9% on average. Its competing phases and elements may have used any of our builds. Put on one zero, their energies agreed within 0.13 meV per atom in nine of ten, but about one magnetic run in fifty ended in another state."}, "notes": ["A learned potential took the relaxation's first steps, and DFT finished it. No distortion of lower symmetry was looked for, except any that an order of spins or orbitals brings, so the crystal may be unstable against one.", "The hull is built from a list of measured and predicted phases of these elements, in the same method. Most of those were relaxed by a learned potential and then loosely by DFT, which in a few left the potential's cell as it was.", "In our tests the cohesive energies of 22 transition metals missed by 0.4 eV per atom on average, and a compound carries its elements' errors in proportion.", "The states at the Fermi level are averaged over about 0.1 eV.", "A label such as Ba1 counts that element's sites, in the structure's order.", "The formation energy is relative to bcc Ba, fcc Rh and black P (measured enthalpies usually start from red P or else from white P, which lies higher).", "Our list of phases has no other structure of this formula, so none was compared.", "r²SCAN+rVV10 can give a metal moments that are too large, or that the real one lacks, and can choose the wrong order."], "caution": "Some of these results are doubtful; see the notes after them.", "structure": {"cell": {"a": 8.466, "b": 4.448, "c": 16.61, "beta": 90.15}, "sites": [["Ba", "2e", 0.0679, 0.25, 0.2786], ["Ba", "2e", 0.14, 0.25, 0.9115], ["Ba", "2e", 0.3987, 0.25, 0.7182], ["Ba", "2e", 0.6144, 0.25, 0.9172], ["Ba", "2e", 0.7793, 0.25, 0.5005], ["Rh", "2e", 0.6452, 0.25, 0.1272], ["P", "2e", 0.0861, 0.25, 0.6157]], "relaxed_in": "r²SCAN+rVV10", "before_relaxation": {"source": "a calculated one from the Alexandria database", "space_group": "P2_1/m", "cell": {"a": 8.621, "b": 4.473, "c": 17.121, "beta": 90.8}, "sites": [["Ba", "2e", 0.0784, 0.25, 0.2843], ["Ba", "2e", 0.1361, 0.25, 0.9116], ["Ba", "2e", 0.3863, 0.25, 0.7197], ["Ba", "2e", 0.6128, 0.25, 0.9187], ["Ba", "2e", 0.7816, 0.25, 0.4957], ["Rh", "2e", 0.6376, 0.25, 0.1305], ["P", "2e", 0.0779, 0.25, 0.6141]]}}, "values": {"formation_energy_eV_per_atom": -0.504, "energy_above_hull_meV_per_atom": 64, "cohesive_energy_eV_per_atom": 3.43, "band_gap_eV": 0.0, "states_at_fermi_level_per_eV_per_atom": 0.43, "unenhanced_sommerfeld_coefficient_mJ_per_K2_per_mol_of_atoms": 1.02, "density_g_per_cm3": 4.36, "volume_Å3_per_atom": 44.68, "magnetic_order": "antiferromagnetic", "kind_of_order_is_decided_in_this_method": true, "net_moment_μB_per_formula_unit": 0.0, "dimensions_of_bonding": 2, "is_polar": false, "nearest_neighbours_Å": {"Ba–Rh": 2.94, "Ba–P": 3.12}, "neighbours": {"Ba1": "2 P at 3.12 Å (91° apart)", "Ba2": "2 Rh at 2.94 Å (98° apart) and 6 Ba at 3.89 to 4.24 Å", "Ba3": "1 P at 3.14 Å, 2 Rh at 3.42 Å and 1 Ba at 3.77 Å", "Ba4": "3 Rh (2 at 3.21 and 1 at 3.50 Å) and 6 Ba at 3.77 to 4.16 Å", "Ba5": "3 P (2 at 3.16 and 1 at 3.22 Å) [BaP₃, with angles of 89 and 94°]", "Rh": "7 Ba at 2.94 to 3.50 Å", "P": "6 Ba at 3.12 to 3.22 Å [PBa₆ octahedron, angles 86 to 93°]"}, "lowest_mixture_of_other_formulas": [{"formula": "Ba5P3", "space_group": "P6_3/mcm", "share_of_atoms": 0.381, "formation_energy_eV_per_atom": -1.191, "structure_is_by_analogy": true}, {"formula": "Ba3Rh", "space_group": "C2/m", "share_of_atoms": 0.381, "formation_energy_eV_per_atom": -0.191, "structure_is_by_analogy": true}, {"formula": "Ba4Rh", "space_group": "P3_121", "share_of_atoms": 0.238, "formation_energy_eV_per_atom": -0.175, "structure_is_by_analogy": true}], "energy_above_that_mixture_meV_per_atom": 64}, "notes_on_the_results": {"notes": ["Through its 2 P, Ba1 shares an edge with 1 Ba, and corners with 8 Ba (Ba–P–Ba 90 to 176°). Through its 1 P, Ba3 shares corners with 5 Ba (Ba–P–Ba 92 to 176°). Through its 3 P, Ba5 shares edges with 3 Ba, and corners with 9 Ba (Ba–P–Ba 89 to 176°). That count leaves out Rh.", "The strongest bonds, judged by their lengths, form layers, and the shortest contact between those is Ba–Ba at 4.39 Å.", "The Ba–Ba contact of 4.39 Å isn't counted as a bond, but is at most 5% longer than the bonds in Ba metal, so the crystal's bonding may well be three-dimensional after all."]}, "run_times": {"relaxation_and_ground_state": ["The learned potential PET-MAD, first guess at the structure, which DFT may not use (14 atoms): 9 s on 4 vCPUs (Intel Xeon).", "r²SCAN+rVV10 single point (14 atoms, 16 k-points, spin-polarised): 59 s on 4 vCPUs (Intel Xeon).", "r²SCAN+rVV10 single point, 10 runs (14 atoms, 70 k-points, light settings): from 10 s to 53 s (spin-polarised) on 16 vCPUs, summing to 4.2 min.", "r²SCAN+rVV10 relaxation, 6 runs (14 atoms): from 23 s (70 k-points, 6 steps) to 2.4 min (144 k-points, spin-polarised, 5 steps) on 16 vCPUs, summing to 8.3 min.", "r²SCAN+rVV10 single point with band energies (14 atoms, 144 k-points, bands at 132 k-points, spin-polarised): 2.2 min on 16 vCPUs (AMD EPYC).", "Together these used 4.0 vCPU-hours."]}}